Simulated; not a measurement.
{"formula": "Y2RhAs", "space_group": "Amm2", "property": "Bader charges", "method": {"name": "r²SCAN, with Bader's analysis of the density", "program": "our DFT code", "known_error": "In our tests on over 100 crystals, our DFT code's and VASP's mean charges of an element differed by 0.01 e in the median, and by about 0.3 e at most, in perchlorates, where our DFT code's match a calculation with all the electrons."}, "notes": ["A Bader charge is not an oxidation state: in a salt it's usually smaller, and in an alloy it also counts how the atoms share the space.", "Our own script averages the atoms' charges, and gives any maximum of the density on a bond between two like atoms of a non-metal or metalloid to those atoms.", "Electrons between the atoms, as in an electride, count as an atom's unless the density has a maximum there."], "caution": "The crystal's structure or ground state is in some doubt; see the notes after the results.", "values": {"mean_charges_e": {"Y": 1.67, "Rh": -1.69, "As": -1.65}, "mean_basin_volumes_Å3": {"Y": 15.7, "Rh": 28.4, "As": 27.8}}, "structure": {"cell": {"a": 4.257, "b": 3.847, "c": 10.702}, "sites": [["Y", "2a", 0, 0, 0], ["Y", "2b", 0.5, 0, 0.278], ["Rh", "2a", 0, 0, 0.729], ["As", "2b", 0.5, 0, 0.559]], "relaxed_in": "r²SCAN", "starting_structure": "a calculated one from the Alexandria database"}, "ground_state": {"method": "r²SCAN", "program": "our DFT code", "energy_above_hull_meV_per_atom": 105, "magnetic_order": "none"}, "notes_on_the_results": {"notes": ["The remaining notes are on the crystal's structure and ground state.", "The ground state's bands, in r²SCAN, touch or overlap only slightly, and that functional can close a real gap."]}, "run_times": {"this_property": ["Our DFT code, r²SCAN single point with Bader charges (4 atoms, 2,808 k-points): 1.8 min on 4 vCPUs (Intel Xeon)."]}}